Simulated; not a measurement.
{"conductor": "WSi2 (C11b)", "boundary": "Σ17 (530)[001] symmetric tilt boundary", "disorientation_deg": 28.1, "series": ["The resistance of grain boundaries in WSi2 (C11b): symmetric tilt about [001]", "The resistance of the Σ17 (530)[001] symmetric tilt boundary in C11b conductors"], "method": "Landauer transmission at zero bias between two semi-infinite perfect crystals, from plane-wave PAW DFT in our DFT code, in r²SCAN, PBEsol, LAK (the meta-GGA of Lebeda, Aschebrock and Kümmel) and PBEsol+SOC (with spin–orbit coupling), all on one structure. The junction's potential comes from a slab of 366 atoms, with about 25 Å or more of each crystal, k-points that span 57 Å or more, Fermi–Dirac occupations at 300 K and no search for lower electronic states. Each crystal's potential comes from a bulk run of its own. The plane waves fade out smoothly around 330 eV in r²SCAN, 330 eV in PBEsol, 570 eV in LAK and 330 eV in PBEsol+SOC. The conductance per area, G, is averaged over the electrons' energies at 300 K, with the atoms at rest, and is summed over 660 inequivalent k-points in r²SCAN, which the program refined. With G₁ and G₂ the perfect crystals' ballistic conductances, the specific resistance is 1/G − (1/G₁ + 1/G₂)/2, a formula that takes the arriving electrons' directions to be randomised. 1 fΩ m² is 10⁻¹⁵ Ω m². In r²SCAN, PBEsol, LAK and PBEsol+SOC we left out the program's second self-consistent run, at 300 K and on refined k-points.", "structure_found_by": "The clean boundary is flat, ordered and at 0 K. 539 trials on interatomic potentials, ranked by the learned potential PET-MAD, proposed its forms, at the crystal's own composition. r²SCAN relaxed the best in a periodic bicrystal, whose boundaries are about 12 Å apart, and this is the lowest that ended soundly, or the simplest that ties with it. It was then set between two perfect crystals at r²SCAN's lattice, which were held at the offset of that bicrystal's grains, and r²SCAN relaxed the 18 Å between them again, in a slab with about 7 Å or more of each.", "tests": "On 15 ordered grain boundaries in 11 conductors, 25 Å of each crystal in the slab changed the resistance by at most 0.5%. Relaxing a region about 10 Å thicker around each of those boundaries changed its resistance by at most 2%. As a second code, SIESTA with TBtrans repeated 200 of our smaller ordered boundaries in PBEsol, on the same structures and by the same formula. Of those, 95 had a guest, and 183 were drawn at random. It gave no result on 2 more. Our DFT code's whole resistance differed from SIESTA's by a median 1.3%, and by at most 20%.", "lab_check": "We found no usable measurement of the resistance of a boundary or fault in such a compound. On elemental metals' clean boundaries this method missed its lab check, as in earlier studies, since real polycrystals resisted up to several times as much.", "doubts": ["Some of these results are doubtful; see the notes after them."], "results": {"r²SCAN": {"specific_resistance_fOhm_m2": 8.56, "conductance_per_fOhm_m2": 0.06198, "perfect_crystal's_ballistic_conductance_per_fOhm_m2": 0.132, "percent_of_channels_reflected": 53.1, "program's_estimate_of_the_k_sum's_error_in_the_conductance_percent": 0.8}, "PBEsol": {"specific_resistance_fOhm_m2": 8.15, "conductance_per_fOhm_m2": 0.06493, "perfect_crystal's_ballistic_conductance_per_fOhm_m2": 0.138, "percent_of_channels_reflected": 52.9, "program's_estimate_of_the_k_sum's_error_in_the_conductance_percent": 0.9}, "LAK": {"specific_resistance_fOhm_m2": 9.06, "conductance_per_fOhm_m2": 0.0595, "perfect_crystal's_ballistic_conductance_per_fOhm_m2": 0.129, "percent_of_channels_reflected": 53.9, "program's_estimate_of_the_k_sum's_error_in_the_conductance_percent": 0.7}, "PBEsol+SOC": {"specific_resistance_fOhm_m2": 8.29, "conductance_per_fOhm_m2": 0.0632, "perfect_crystal's_ballistic_conductance_per_fOhm_m2": 0.133, "percent_of_channels_reflected": 52.4, "program's_estimate_of_the_k_sum's_error_in_the_conductance_percent": 0.7}}, "range_across_methods_as_percent_of_their_mean": 10.7, "resistivity_that_one_such_boundary_across_a_line_every_10_nm_would_add_uOhm_cm": {"r²SCAN": 85.6, "PBEsol": 81.5, "LAK": 90.6, "PBEsol+SOC": 82.9}, "copper_calculated_likewise": {"boundary": "Σ5 (210)[001] symmetric tilt boundary", "specific_resistance_fOhm_m2": {"r²SCAN": 0.142, "PBEsol": 0.14, "LAK": 0.146}, "this_boundary's_over_that": {"r²SCAN": 60, "PBEsol": 58, "LAK": 62}}, "the_boundary": {"about": "In r²SCAN, for the clean boundary in the periodic bicrystal. A bond joins unlike atoms within 3.27 Å. An atom is disturbed if its neighbours lie, as a root mean square, over a tenth of the shortest bond from their places in either grain.", "lattice_constants_A": [3.212, 3.212, 7.804], "energy_J_m2": 1.792, "excess_volume_A3_per_A2": 0.2, "repeat's_area_A2": 73.1, "the_boundary's_plane_is": "no mirror or glide plane", "disturbed_atoms_per_nm2": 41.1, "net_bonds_missing_per_nm2": 9.6, "shortest_distances_A": {"bicrystal": {"Si–Si": 2.38, "Si–W": 2.41, "W–W": 2.98}, "bulk": {"Si–Si": 2.58, "Si–W": 2.61, "W–W": 3.21}}}, "its_electrons": {"method": "r²SCAN", "percent_reflected_at_0.15_eV_below_the_Fermi_level_at_it_and_0.15_eV_above": [59, 52, 66], "least_and_most_Bader_charge_e": {"between_the_crystals": {"W": [-0.06, 0.28], "Si": [-0.15, 0.05]}, "in_the_lower_crystal": {"W": 0.08, "Si": -0.04}}}, "structure": {"repeat_in_the_plane_A": [[7.8037, 0.0, 0.0], [3.9019, 9.3633, 0.0]], "lower_crystal": {"fills_the_heights_below_A": 3.255, "vectors_A": [[7.8037, 0.0, 0.0], [3.9019, 9.3633, 0.0], [3.9019, 2.2031, 0.5508]], "atoms_A": [["W", 8.802, 7.618, 6.284], ["Si", 11.415, 7.618, 6.284], ["Si", 13.993, 7.618, 6.284]]}, "atoms_between_A": [["W", 8.801, 5.962, 3.528], ["Si", 3.609, 5.961, 3.529], ["Si", 6.19, 5.961, 3.532], ["W", 4.9, 8.165, 4.076], ["Si", 7.509, 8.166, 4.077], ["Si", 10.092, 8.168, 4.077], ["W", 4.899, 1.005, 4.624], ["Si", 7.511, 1.007, 4.63], ["Si", 2.29, 1.009, 4.626], ["W", 8.804, 3.207, 5.179], ["Si", 3.612, 3.211, 5.189], ["Si", 6.189, 3.209, 5.182], ["W", 4.897, 5.41, 5.734], ["Si", 7.512, 5.406, 5.748], ["Si", 2.29, 5.41, 5.733], ["W", 8.802, 7.618, 6.272], ["Si", 3.609, 7.615, 6.272], ["Si", 6.186, 7.614, 6.286], ["Si", 3.607, 0.459, 6.824], ["W", 0.997, 0.463, 6.825], ["Si", 6.187, 0.455, 6.827], ["Si", 7.505, 2.657, 7.383], ["W", 4.9, 2.646, 7.382], ["Si", 2.291, 2.666, 7.392], ["W", 8.798, 4.858, 7.92], ["Si", 6.185, 4.845, 7.954], ["Si", 3.6, 4.852, 7.979], ["Si", 7.512, 7.052, 8.471], ["Si", 10.094, 7.047, 8.476], ["W", 4.904, 7.068, 8.471], ["Si", 11.409, 9.271, 9.003], ["W", 8.804, 9.235, 9.01], ["Si", 6.213, 9.258, 9.034], ["W", 1.006, 2.104, 9.56], ["Si", 3.61, 2.113, 9.61], ["Si", 6.186, 2.123, 9.629], ["W", 4.852, 4.283, 10.11], ["Si", 7.523, 4.234, 10.139], ["Si", 2.279, 4.231, 10.305], ["Si", 6.216, 6.368, 10.56], ["W", 8.811, 6.433, 10.64], ["Si", 3.574, 6.497, 10.653], ["W", 4.936, 8.785, 11.131], ["Si", 10.144, 8.82, 11.157], ["Si", 7.51, 8.874, 11.264], ["Si", 7.487, 1.554, 11.72], ["Si", 2.367, 1.622, 11.726], ["W", 4.915, 1.507, 11.757], ["Si", 5.564, 4.876, 12.592], ["W", 6.798, 7.146, 12.792], ["Si", 4.325, 7.168, 12.879], ["Si", 9.312, 7.275, 12.883], ["W", 2.902, 5.091, 12.936], ["Si", 8.046, 4.971, 13.008], ["Si", 4.234, 3.023, 13.588], ["Si", 1.574, 2.899, 13.608], ["W", 6.83, 2.869, 13.721], ["Si", 0.287, 0.565, 14.11], ["Si", 5.528, 0.576, 14.13], ["W", 2.859, 0.591, 14.171], ["W", 10.701, 7.775, 14.842], ["Si", 5.527, 7.796, 14.853], ["Si", 8.082, 7.823, 14.854], ["Si", 4.229, 5.562, 15.266], ["Si", 9.401, 5.57, 15.269], ["W", 6.845, 5.584, 15.4], ["W", 2.914, 3.393, 15.795], ["Si", 5.517, 3.395, 15.818], ["Si", 8.101, 3.378, 15.848], ["Si", 1.609, 1.193, 16.338], ["Si", 4.196, 1.196, 16.34], ["W", 6.792, 1.187, 16.406], ["W", 6.798, 8.377, 16.997], ["Si", 9.408, 8.364, 16.995], ["Si", 4.199, 8.371, 16.991], ["W", 2.911, 6.141, 17.503], ["Si", 8.097, 6.139, 17.498], ["Si", 5.515, 6.14, 17.513], ["Si", 9.421, 3.944, 18.042], ["Si", 4.198, 3.942, 18.04], ["W", 6.809, 3.931, 18.07], ["W", 2.903, 1.75, 18.588], ["Si", 8.098, 1.742, 18.591], ["Si", 5.515, 1.744, 18.583], ["W", 10.706, 8.902, 19.171], ["Si", 8.095, 8.911, 19.169], ["Si", 5.513, 8.91, 19.171], ["W", 6.806, 6.7, 19.712], ["Si", 4.195, 6.698, 19.707], ["Si", 9.416, 6.697, 19.706], ["W", 2.904, 4.495, 20.258], ["Si", 8.097, 4.494, 20.252], ["Si", 5.515, 4.495, 20.254], ["W", 6.806, 2.29, 20.81], ["Si", 4.194, 2.294, 20.802], ["Si", 1.613, 2.294, 20.803]], "upper_crystal": {"fills_the_heights_above_A": 21.083, "vectors_A": [[-7.8037, 0.0, 0.0], [-3.9019, -9.3633, 0.0], [-3.9019, -2.2031, 0.5508]], "atoms_A": [["W", 2.904, 1.745, 18.604], ["Si", 0.291, 1.745, 18.604], ["Si", -2.287, 1.745, 18.604]]}}, "notes_on_the_results": {"doubts": ["In r²SCAN, PBEsol, LAK and PBEsol+SOC: a crystal has few channels. "]}, "run_times": ["r²SCAN relaxation between two leads, in our DFT code (174 atoms): 142 s on 32 vCPUs (AMD EPYC).", "r²SCAN transmission in our DFT code, in which at least one calculation stopped for want of memory (366 atoms): 2,210 s on 32 vCPUs (Intel Xeon).", "r²SCAN transmission in our DFT code (366 atoms): 6,798 s on 32 vCPUs (AMD EPYC).", "PBEsol transmission in our DFT code, in which at least one calculation stopped for want of memory (366 atoms): 728 s on 32 vCPUs (Intel Xeon).", "PBEsol transmission in our DFT code (366 atoms): 12,464 s on 32 vCPUs (Intel Xeon).", "LAK transmission in our DFT code, in which at least one calculation stopped for want of memory, 2 runs (366 atoms): 125 to 2,744 s each on 32 vCPUs (AMD EPYC, Intel Xeon).", "LAK transmission in our DFT code (366 atoms): 873 s on one H100.", "transmission in our DFT code, with no result as it ran out of memory: 186 s on one H100.", "PBEsol+SOC transmission in our DFT code, in which at least one calculation stopped for want of memory: 1,290 s on 32 vCPUs (Intel Xeon).", "PBEsol+SOC transmission in our DFT code (366 atoms): 4,754 s on one H100."]}